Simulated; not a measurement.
{"formula": "Th4Sb3N4", "space_group": "Amm2", "property": "Mössbauer parameters", "of": {"nucleus": "121Sb"}, "method": {"name": "r²SCAN", "program": "dft", "known_error": "In our tests its isomer shifts missed 16 measured ones by 0.5 mm/s on average, and its quadrupole couplings missed 83 measured ones of various elements, three of them Sb's, by 10% in the median."}, "notes": ["The parameters are for atoms at rest. Velocities are for the γ ray of 37.13 keV. The coupling is eQVzz, for the ground level's tabulated quadrupole moment Q of −543 mb (Stone, IAEA, INDC(NDS)-0833, 2021). A site's number counts its element's sites in the structure's order.", "The isomer shift is against InSb, from the density at the nucleus by a straight line that is fitted to the measured shifts of 16 sites. In our tests that line put InSb itself at +0.47 mm/s, and not at zero. How well it ranks similar crystals hasn't been tested.", "Spin–orbit coupling is left out, which can move the gradients at and beside Th and Sb. In our tests it moved some heavy elements' by next to nothing, and Bi's in Bi₂Se₃ by over half."], "structure": {"cell": {"a": 8.456, "b": 4.126, "c": 14.606}, "sites": [["Th", "2a", 0, 0, 0], ["Th", "2b", 0.5, 0, 0.013], ["Th", "4c", 0.2414, 0, 0.6574], ["Sb", "2a", 0, 0, 0.2942], ["Sb", "4c", 0.3173, 0, 0.3524], ["N", "2a", 0, 0, 0.5741], ["N", "2b", 0.5, 0, 0.5956], ["N", "4c", 0.2457, 0, 0.0798]], "relaxed_in": "r²SCAN", "starting_structure": "a calculated one from the Alexandria database"}, "values": {"sites": {"Sb1": {"isomer_shift_mm_per_s": -0.42, "quadrupole_coupling_mm_per_s": -12.94, "Vzz_1e21_V_per_m2": 29.5, "asymmetry": 0.11, "Vzz_axis": "along a"}, "Sb2": {"isomer_shift_mm_per_s": -0.91, "quadrupole_coupling_mm_per_s": -16.91, "Vzz_1e21_V_per_m2": 38.6, "asymmetry": 0.75, "Vzz_axis": "along a (towards a neighbouring Sb)"}}, "mean_isomer_shift_mm_per_s": -0.75}, "ground_state": {"method": "r²SCAN", "program": "dft", "energy_above_hull_meV_per_atom": 0, "magnetic_order": "none"}, "notes_on_the_results": {"notes": ["By Löwdin's projections, Sb1's valence shell holds 1.63 s and 3.55 p electrons, of which the p orbital along the axis of Vzz holds 0.93 electrons, and the two across it 1.31 each on average; Sb2's valence shell holds 1.69 s and 3.60 p electrons, of which the p orbital along the axis of Vzz holds 0.91 electrons, and the two across it 1.34 each on average. These counts move charge from anions to cations, so they compare only between sites with like neighbours, and to about 0.03 electron. In our tests such counts followed large changes of a gradient, but not always those of about 10%. In a few test crystals an s electron was worth about −19 mm/s of shift, and a p electron +1."]}, "run_times": {"this_property": ["r²SCAN single point with electric field gradients, 2 runs (11 atoms): 13 s (400 k-points) and 56 s (864 k-points) on 16 vCPUs (Intel Xeon).", "r²SCAN single point (11 atoms, 400 k-points): 40 s on 16 vCPUs (Intel Xeon).", "Together these used 29 vCPU-minutes."]}}